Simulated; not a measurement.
{"formula": "SrIn2O4", "space_group": "Pnma", "property": "relaxed structure and ground state", "method": {"name": "BEEF-vdW", "program": "VASP 6.6.1", "in_general": "The crystal is relaxed with density functional theory in VASP, a plane-wave PAW code, using BEEF-vdW, a nonlocal van der Waals functional that was trained on molecules, solids and surfaces, with spin. DFT starts from a learned potential's guess (PET-MAD or PET-OMat) where that lies near the starting structure, and from the starting structure too where the guess goes far. A few collinear magnetic orders are tried wherever a moment survives, and the relaxation keeps the starting symmetry unless such an order lowers it. All this is at 0 K, for perfectly ordered crystals, without zero-point energy, spin–orbit coupling or a Hubbard U. VASP gives the energies, forces and stresses, and our own optimiser moves the atoms and the cell, with the stress corrected for the finite cutoff."}, "values": {"volume_Å3_per_atom": 13.91, "density_g_per_cm3": 6.5, "formation_energy_eV_per_atom": -1.991, "band_gap_eV": 1.85, "least_direct_gap_eV": 1.9, "magnetic_order": "none"}, "structure": {"cell": {"a": 10.004, "b": 3.331, "c": 11.692}, "sites": [["Sr", "4c", 0.2441, 0.25, 0.1521], ["In", "4c", 0.0694, 0.25, 0.3886], ["In", "4c", 0.0813, 0.25, 0.8937], ["O", "4c", 0.0815, 0.25, 0.5742], ["O", "4c", 0.2935, 0.25, 0.8322], ["O", "4c", 0.3792, 0.25, 0.522], ["O", "4c", 0.4763, 0.25, 0.2826]], "relaxed_in": "BEEF-vdW", "starting_structure": "a measured one from the Crystallography Open Database", "before_relaxation": {"space_group": "Pnma", "cell": {"a": 9.809, "b": 3.265, "c": 11.449}, "sites": [["Sr", "4c", 0.2447, 0.25, 0.1528], ["In", "4c", 0.0708, 0.25, 0.3889], ["In", "4c", 0.0804, 0.25, 0.8936], ["O", "4c", 0.083, 0.25, 0.571], ["O", "4c", 0.296, 0.25, 0.827], ["O", "4c", 0.379, 0.25, 0.519], ["O", "4c", 0.477, 0.25, 0.278]]}}, "measured": ["Measured at an unlisted temperature: a = 9.809 Å, b = 3.265 Å and c = 11.449 Å (Zeitschrift für anorganische und allgemeine Chemie, 1973; COD 2002261). The relaxed volume is 6.3% larger. In the measured cell, the relaxed fractional coordinates put every atom within 0.07 Å of its measured place."], "notes_on_the_results": {"notes": ["Relaxed SrIn₂O₄: space group Pnma, 28 atoms in the primitive cell, 13.91 Å³ per atom, 6.50 g/cm³", "Neighbours: Sr has 8 O at 2.57 to 2.79 Å. In1 and In2 have 6 O at 2.17 to 2.29 Å [InO₆ octahedron, angles 81 to 105°]. O1, O2 and O3 have 3 In at 2.17 to 2.29 Å and 2 Sr at 2.57 to 2.71 Å. O4 has 3 In (2 at 2.19 and 1 at 2.21 Å) and 2 Sr at 2.78 and 2.79 Å. The shortest Sr–In distance is 3.27 Å, Sr–Sr 3.33 Å and In–In 3.33 Å.", "Formation energy: −1.991 eV per atom, from fcc Sr (space group Fm-3m), tetragonal In (space group I4/mmm) and O₂ molecules.", "Magnetism: no moments survive from a start with parallel spins.", "Band gap (BEEF-vdW): 1.85 eV, indirect, from a point near k = (0.42, 0.15, 0.4) to Γ. The least direct gap is 1.90 eV, at Γ. Here k is in the reciprocal axes of the conventional cell."]}, "run_times": {"this_calculation": ["VASP, BEEF-vdW single point, 2 runs (28 atoms): 4.1 min (12 k-points, spin-polarised, light settings) and 7.5 min (81 k-points) on 32 vCPUs.", "The learned potential PET-OMat, finite-difference Hessian to precondition DFT's relaxation (28 atoms): 13 s on 4 vCPUs (AMD EPYC).", "VASP, BEEF-vdW relaxation (28 atoms, 12 k-points, 5 steps): 16 min on 32 vCPUs (AMD EPYC).", "VASP, BEEF-vdW single point with band energies (28 atoms, 24 k-points, bands at 115 k-points): 18 min on 32 vCPUs (Intel Xeon).", "Together these used 25 vCPU-hours."]}}